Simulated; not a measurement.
{"material": "P6₃/mcm Ti₅Si₃(10-10) on Fd-3m YIr₂(110)", "family": "joints between two conductors", "design": {"substrate": "YIr2", "film": "Ti5Si3", "fit": 1}, "method": "One abrupt interface between two stoichiometric slabs in vacuum, at 0 K, with the film strained to the substrate. Indices are on the axes of each space group's standard setting. Each crystal was relaxed beforehand in r²SCAN+rVV10 in VASP. The learned potential PET-MAD ranked its faces and endings, and with D3 chose the arrangement, and but for magnetic metals and some other magnets set the film's thinning and inner displacements and each slab's far face, which DFT holds as they are. r²SCAN+rVV10 in our DFT code (PAW, 480 eV, dipole correction) relaxed up to 6 Å on each side of the interface, and the same atoms of each slab alone, for up to three pairs of endings. The values are those of the pair with the highest work of separation less the cost of its two cuts, which is the potential's less what the bare slabs gain in DFT.", "check_against_measurements": {"summary": "The works were compared with published values for 30 pairs. The 6 pairs of solid elements, whose values rest on estimated surface energies, were 0.27 J/m² off (root mean square), but the 24 of a metal on a carbide, nitride or boride, mostly measured as liquid drops and then raised by 28% (the median by which the solid metals' calculated surface energies exceed their liquids' measured surface tensions), were 1.3 J/m² too high on average, and their differences hardly beat predicting none (1.15 against 1.26 J/m²). The work functions of 41 faces, nearly all of elements, were 0.31 eV off, and 0.11 eV too low on average. Works between other compounds, and the distance, are unchecked. About a fifth of the library was added after this comparison: most of its magnets, ordered alloys and semimetals, every crystal of over 24 atoms, and those with Pr, Nd or a noble gas.", "properties": {"work of separation": {"bar": "missed, with an error in a change of 1.18 J/m², against a bar of 0.45 and 1.44 for predicting no change", "least_change_taken_as_resolved": "1.45 J/m²"}, "contact potential": {"bar": "missed, with an error in a change of 0.41 eV, against a bar of 0.30 and 0.82 for predicting no change", "least_change_taken_as_resolved": "0.45 eV"}}}, "warnings": ["Nothing tests how far the two crystals would react in time, or whether this interface could be grown. Other faces, endings or oxygen contents can give very different values."], "substrate": {"formula": "YIr2", "space_group": "Fd-3m", "lattice_lengths_A": [7.514, 7.514, 7.514], "face": "(110)", "cells_in_the_ending": 1, "outer_planes_before_relaxing": "Ir₂, Y₂Ir₂ at 1.3 Å, Ir₂ at 2.7 Å", "on_the_relaxed_bare_face": "each element's outermost atom lies at a depth of 0.0 Å for Ir and 1.0 Å for Y", "bare_work_function_eV": 4.53}, "film": {"formula": "Ti5Si3", "space_group": "P6_3/mcm", "lattice_lengths_A": [7.44, 7.44, 5.104], "face": "(10-10)", "cells_in_the_ending": 1, "outer_planes_before_relaxing": "Ti₂, Ti₂ at 0.5 Å, Si₂ at 0.9 Å, Si₂ at 2.3 Å", "on_the_relaxed_bare_face": "each element's outermost atom lies at a depth of 0.0 Å for Ti and 0.3 Å for Si", "note": "The lattice lengths are the unstrained crystal's, and the bare levels the strained film's.", "bare_work_function_eV": 3.73}, "fit": "1 cell of Ti₅Si₃(10-10) on 1 of YIr₂(110), with [0001] along [1-10], in 39.9 Å² and 62 atoms; the film is strained by +4.1% and +1.0% in the plane and −1.1% along its normal", "values": {"work_of_separation_J_per_m2": 5.78, "shortest_distance_across_A": 2.31, "contact_potential_eV": -0.8}, "standard_errors": {}, "definitions": {"work_of_separation_J_per_m2": "The energy to part the interface into two relaxed slabs, with the film still strained.", "shortest_distance_across_A": "The shortest distance between an atom of the substrate and one of the film.", "contact_potential_eV": "The film's work function less the substrate's, on the bare faces that join."}, "search": ["the learned potential PET-MAD, with D3's dispersion, relaxed 72 placings of 9 pairs of endings, and has a work of separation of 6.05 J/m² for this one", "YIr₂ ends, before relaxing and in one cell of its face, in Ir₂, Y₂Ir₂ at 1.3 Å, Ir₂ at 2.7 Å", "Ti₅Si₃ ends, before relaxing and in one cell of its face, in Ti₂, Ti₂ at 0.5 Å, Si₂ at 0.9 Å, Si₂ at 2.3 Å"], "other_endings": ["in the same DFT with Ti₅Si₃ ending in Ti₂Si₂, Ti₂ at 1.6 Å, Ti₂ at 2.1 Å, Si₂ at 2.5 Å, which ranks 0.98 J/m² behind: contact potential −0.53 eV and work of separation 4.84 J/m², with a bare work function of 4.00 eV for Ti₅Si₃ and Si–Ir nearest across (its joined cell's furthest atom, of Si, moved 0.40 Å)", "in the same DFT with Ti₅Si₃ ending in Si₂, Ti₂ at 0.4 Å, Ti₂ at 0.9 Å, Ti₂Si₂ at 2.5 Å, which ranks 1.10 J/m² behind: contact potential +0.15 eV and work of separation 4.79 J/m², with a bare work function of 4.68 eV for Ti₅Si₃ and Ti–Ir nearest across (its joined cell's furthest atom, of Ir, moved 0.58 Å)"], "bonding": "shortest distance across 2.31 Å (Si–Ir, the film's atom first); contacts within 1.17 times their covalent radii and 0.7 Å of both atoms' shortest: Si–Ir 5.0 per nm² at 2.31 Å, Ti–Ir 25.1 per nm² at 2.69–2.98 Å, Ti–Y 15.0 per nm² at 3.17–3.37 Å", "structure": {"cell_A": [[5.313, 0.0, 0.0], [0.0, 7.514, 0.0], [0.0, 0.0, 38.4]], "symbols": "Y Y Ir Ir Ir Ir Y Y Ir Ir Ir Ir Y Y Ir Ir Ir Ir Y Y Ir Ir Ir Ir Y Y Ir Ir Ir Ir Ti Ti Si Si Ti Ti Ti Ti Si Si Si Si Ti Ti Ti Ti Ti Ti Si Si Ti Ti Ti Ti Si Si Si Si Ti Ti Ti Ti", "substrate_atoms": 30, "positions_from_the_learned_potential_A": [[0.01, 2.04, 7.15], [2.67, 7.36, 7.15], [3.99, 4.69, 7.33], [1.33, 4.7, 7.33], [2.66, 2.73, 8.3], [0.0, 6.66, 8.29], [2.66, 5.63, 9.8], [0.0, 3.77, 9.8], [1.33, 0.94, 9.73], [3.99, 0.94, 9.73], [0.0, 6.58, 11.02], [2.66, 2.81, 11.02], [0.0, 1.88, 12.38], [2.66, 0.0, 12.38], [3.98, 4.7, 12.38], [1.33, 4.7, 12.38], [2.66, 2.82, 13.71], [0.0, 6.57, 13.71], [2.65, 5.62, 15.03], [5.31, 3.77, 15.03], [1.32, 0.94, 15.04], [3.98, 0.94, 15.04], [5.31, 6.52, 16.36], [2.65, 2.88, 16.36], [5.31, 1.9, 17.62], [2.66, 7.5, 17.62], [3.99, 4.69, 17.85], [1.33, 4.7, 17.85], [2.65, 2.66, 19.05], [5.31, 6.73, 19.05], [2.66, 2.61, 31.19], [0.0, 6.79, 31.19], [2.66, 0.06, 31.25], [0.01, 1.83, 31.25], [2.66, 5.64, 29.67], [0.01, 3.76, 29.67], [3.99, 0.94, 29.14], [1.33, 0.94, 29.13], [0.0, 6.17, 28.78], [2.66, 3.23, 28.78], [2.67, 6.97, 27.4], [0.01, 2.42, 27.4], [3.99, 4.7, 27.03], [1.33, 4.7, 27.03], [0.01, 0.02, 26.5], [2.66, 1.86, 26.51], [2.66, 6.54, 24.91], [0.0, 2.86, 24.91], [2.66, 3.86, 24.94], [0.01, 5.53, 24.94], [2.66, 1.82, 23.41], [0.0, 0.06, 23.41], [3.99, 4.7, 22.84], [1.33, 4.69, 22.85], [0.0, 2.42, 22.39], [2.66, 6.97, 22.39], [2.67, 3.19, 21.29], [0.02, 6.21, 21.29], [3.99, 0.94, 20.6], [1.33, 0.95, 20.59], [0.0, 3.89, 20.09], [2.66, 5.51, 20.08]], "relaxed_positions_A": [[0.01, 2.04, 7.15], [2.67, 7.36, 7.15], [3.99, 4.69, 7.33], [1.33, 4.7, 7.33], [2.66, 2.73, 8.3], [0.0, 6.66, 8.29], [2.66, 5.63, 9.8], [0.0, 3.77, 9.8], [1.33, 0.94, 9.73], [3.99, 0.94, 9.73], [0.0, 6.58, 11.02], [2.66, 2.81, 11.02], [0.0, 1.88, 12.38], [2.66, 0.0, 12.38], [3.98, 4.7, 12.38], [1.33, 4.7, 12.38], [2.66, 2.82, 13.71], [0.0, 6.57, 13.71], [2.66, 5.62, 15.04], [5.31, 3.78, 15.04], [1.33, 0.94, 15.04], [3.98, 0.94, 15.04], [5.31, 6.52, 16.35], [2.66, 2.87, 16.35], [5.31, 1.88, 17.64], [2.66, 7.51, 17.65], [3.99, 4.7, 17.83], [1.33, 4.7, 17.83], [2.66, 2.68, 19.03], [5.31, 6.71, 19.03], [2.66, 2.61, 31.23], [0.0, 6.79, 31.23], [2.66, 0.06, 31.29], [0.01, 1.83, 31.28], [2.66, 5.64, 29.71], [0.0, 3.76, 29.71], [3.99, 0.94, 29.17], [1.33, 0.94, 29.17], [0.0, 6.17, 28.82], [2.66, 3.23, 28.82], [2.66, 6.97, 27.44], [0.0, 2.42, 27.44], [3.99, 4.7, 27.07], [1.33, 4.7, 27.07], [0.01, 0.02, 26.54], [2.66, 1.87, 26.55], [2.66, 6.53, 24.93], [0.0, 2.86, 24.93], [2.66, 3.86, 24.95], [0.0, 5.53, 24.95], [2.66, 1.81, 23.41], [0.0, 0.07, 23.41], [3.99, 4.7, 22.85], [1.33, 4.69, 22.85], [-0.0, 2.43, 22.38], [2.65, 6.96, 22.38], [2.67, 3.19, 21.28], [0.01, 6.2, 21.28], [3.99, 0.94, 20.6], [1.33, 0.94, 20.6], [0.0, 3.92, 20.07], [2.66, 5.48, 20.07]], "largest_force_eV_per_A": 0.012}, "run_times": ["structure search with the learned potential PET-MAD and D3 (62 atoms): 217 s on 16 vCPUs (AMD EPYC).", "r²SCAN+rVV10 relaxation of a slab in our DFT code, 7 runs (30 to 62 atoms): 33 to 92 s each on 16 vCPUs (AMD EPYC, Intel Xeon).", "r²SCAN+rVV10 single point of a slab in our DFT code, 7 runs (30 to 62 atoms): 24 to 144 s each on 16 vCPUs (AMD EPYC, Intel Xeon)."]}